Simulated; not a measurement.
{"series": "Capture at the (+1/0) level of C_Si in 4H-SiC, alone and with a neighbouring defect", "what_changes": "the neighbour", "about": "These values are gathered from the members' own records, and the series may have further members that aren't given here. A pair of members is compared in the methods that have both. The methods disagree on it if two put it in opposite orders, each by more than any stated margin, and it's otherwise too close to tell if one is within that margin. Signs are counted likewise. A percentage is null where the mean size is within the margin. Agreement between methods doesn't show that they're right.", "quantities": [{"quantity": "the level above the valence band, in eV", "methods_and_checks": ["DFT, in supercells of 120 to 224 sites, with the screened hybrid HSE06, r²SCAN with 1/ε∞ of exact exchange (DD-r²SCAN), the middle-range hybrid HISS and plain r²SCAN. Each has its own band edges and its own curves, along the line between the two charges' minima. A small v is a vacancy. HSE06's levels passed their lab check, missing 55 measured ones, mostly in Si, Ge and GaN, by 0.13 eV on average (10% of the gap), while HISS's and r²SCAN's failed it. HSE06's differences within a host missed by 0.14 eV, nearly their own mean size, its only three in oxides were about 0.4 eV too shallow, and no gate oxide or silicon nitride was checked."], "members": [{"member": "C_Si–v_Si", "note": "It lies on the hexagonal site of Si and the hexagonal site of Si. Its own record has further notes. The search for starts, in HSE06 or r²SCAN, met a state well under its own lowest C_Si–v_Si(+1), at this charge or another, in which the host had rearranged further or another defect had formed. That state wasn't taken as a start.", "HSE06": 0.41, "DD-r²SCAN": 0.41, "HISS": 0.55, "r²SCAN": 0.03}, {"member": "C_Si–H_i", "note": "It lies on the hexagonal site of Si. Its own record has further notes.", "HSE06": 1.44, "HISS": 1.63, "r²SCAN": 1.06}, {"member": "B_Si–C_Si", "note": "It lies on the quasi-cubic site of Si and the quasi-cubic site of Si. Its own record has further notes. It's outside the gap in r²SCAN.", "HISS": 0.51, "r²SCAN": -0.04}, {"member": "C_Si–C_Si", "note": "It lies on the quasi-cubic site of Si and the quasi-cubic site of Si. Its own record has further notes. It's outside the gap in r²SCAN.", "HSE06": 0.24, "DD-r²SCAN": 0.48, "HISS": 0.58, "r²SCAN": 0.0}, {"member": "C_Si–C_i", "note": "It lies on the quasi-cubic site of Si. Its own record has further notes.", "HSE06": 1.65, "DD-r²SCAN": 1.7, "HISS": 1.85, "r²SCAN": 1.25}, {"member": "C_Si–N_C", "note": "It lies on the hexagonal site of C and the quasi-cubic site of Si.", "HSE06": 1.78, "DD-r²SCAN": 1.82, "HISS": 1.96, "r²SCAN": 1.37}, {"member": "C_Si–O_C", "note": "It lies on the hexagonal site of C and the quasi-cubic site of Si.", "HSE06": 2.53, "DD-r²SCAN": 2.77, "HISS": 2.98, "r²SCAN": 2.16}, {"member": "C_Si–O_i", "note": "It lies on the quasi-cubic site of Si. Its own record has further notes. The search for starts, in HSE06 or r²SCAN, met a state well under its own lowest C_Si–O_i(+1), at this charge or another, in which the host had rearranged further or another defect had formed. That state wasn't taken as a start.", "DD-r²SCAN": 1.26, "HISS": 1.41, "r²SCAN": 0.71}, {"member": "C_Si–F_C", "note": "Its own record has further notes.", "HSE06": 1.97, "DD-r²SCAN": 2.14, "HISS": 2.36, "r²SCAN": 1.62}, {"member": "C_Si–F_i", "note": "It lies on the hexagonal site of Si. 0 is never the stable charge.", "DD-r²SCAN": 1.92, "HISS": 2.09, "r²SCAN": 1.44}, {"member": "C_Si–Mg_Si", "note": "It lies on the hexagonal site of Si and the quasi-cubic site of Si. Its own record has further notes.", "HSE06": 0.32, "HISS": 0.51, "r²SCAN": 0.04}, {"member": "C_Si–Si_C", "note": "It lies on the hexagonal site of C and the quasi-cubic site of Si. Its own record has further notes.", "HSE06": 0.39, "DD-r²SCAN": 0.53, "HISS": 0.56}, {"member": "C_Si–P_Si", "note": "It lies on the quasi-cubic site of Si and the quasi-cubic site of Si. 0 is never the stable charge.", "HSE06": 3.0, "DD-r²SCAN": 2.99, "HISS": 3.25, "r²SCAN": 2.46}, {"member": "C_Si–S_C", "note": "It lies on the hexagonal site of C and the quasi-cubic site of Si.", "DD-r²SCAN": 2.57, "HISS": 2.78, "r²SCAN": 1.99}, {"member": "C_Si–Cl_C", "note": "It lies on the hexagonal site of C and the quasi-cubic site of Si. Its own record has further notes.", "HSE06": 2.64, "DD-r²SCAN": 2.72, "HISS": 3.0, "r²SCAN": 2.16}, {"member": "C_Si–V_Si", "note": "It lies on the quasi-cubic site of Si and the quasi-cubic site of Si.", "DD-r²SCAN": 1.09}]}, {"quantity": "the mean of the two charges' relaxation energies, in eV", "methods_and_checks": ["DFT, in supercells of 120 to 224 sites, with the screened hybrid HSE06, r²SCAN with 1/ε∞ of exact exchange (DD-r²SCAN), the middle-range hybrid HISS and plain r²SCAN. Each has its own band edges and its own curves, along the line between the two charges' minima. A small v is a vacancy. These missed their lab check: 20 in HSE06, mostly in GaN, were too large by 0.17 eV on average (53% of their mean), as an offset and not a factor, though changes within a host were good to 28%."], "members": [{"member": "C_Si–v_Si", "note": "It lies on the hexagonal site of Si and the hexagonal site of Si. Its own record has further notes. r²SCAN's rests on an extended curve.", "HSE06": 0.71, "DD-r²SCAN": 0.71, "HISS": 0.98, "r²SCAN": 0.37}, {"member": "C_Si–H_i", "note": "It lies on the hexagonal site of Si. Its own record has further notes.", "HSE06": 0.34, "r²SCAN": 0.32}, {"member": "B_Si–C_Si", "note": "It lies on the quasi-cubic site of Si and the quasi-cubic site of Si. Its own record has further notes.", "DD-r²SCAN": 0.83, "HISS": 1.33}, {"member": "C_Si–C_Si", "note": "It lies on the quasi-cubic site of Si and the quasi-cubic site of Si. Its own record has further notes. HSE06's, DD-r²SCAN's, HISS's and r²SCAN's rest on an extended curve."}, {"member": "C_Si–C_i", "note": "It lies on the quasi-cubic site of Si. Its own record has further notes. In HSE06 C_Si–C_i(+1) changes its electronic state on the way to the valence band, probably as its remaining electron hops to the carrier's atom.", "HSE06": 0.37, "HISS": 0.41}, {"member": "C_Si–N_C", "note": "It lies on the hexagonal site of C and the quasi-cubic site of Si.", "HSE06": 0.37, "HISS": 0.41}, {"member": "C_Si–O_C", "note": "It lies on the hexagonal site of C and the quasi-cubic site of Si.", "HSE06": 0.48, "DD-r²SCAN": 0.55, "HISS": 0.62}, {"member": "C_Si–O_i", "note": "It lies on the quasi-cubic site of Si. Its own record has further notes. HSE06's, DD-r²SCAN's and r²SCAN's rest on an extended curve.", "HSE06": 1.45, "HISS": 1.59}, {"member": "C_Si–F_C", "note": "Its own record has further notes.", "HSE06": 0.69, "DD-r²SCAN": 0.78, "r²SCAN": 0.66}, {"member": "C_Si–F_i", "note": "It lies on the hexagonal site of Si. 0 is never the stable charge.", "HSE06": 0.62, "DD-r²SCAN": 0.64, "HISS": 0.74, "r²SCAN": 0.56}, {"member": "C_Si–Mg_Si", "note": "It lies on the hexagonal site of Si and the quasi-cubic site of Si. Its own record has further notes.", "HSE06": 0.32, "DD-r²SCAN": 0.34, "r²SCAN": 0.22}, {"member": "C_Si–Si_C", "note": "It lies on the hexagonal site of C and the quasi-cubic site of Si. Its own record has further notes.", "HSE06": 0.37}, {"member": "C_Si–P_Si", "note": "It lies on the quasi-cubic site of Si and the quasi-cubic site of Si. 0 is never the stable charge. HSE06's, DD-r²SCAN's, HISS's and r²SCAN's rest on an extended curve.", "HISS": 1.38}, {"member": "C_Si–S_C", "note": "It lies on the hexagonal site of C and the quasi-cubic site of Si.", "HSE06": 0.63, "DD-r²SCAN": 0.71, "HISS": 0.75, "r²SCAN": 0.62}, {"member": "C_Si–Cl_C", "note": "It lies on the hexagonal site of C and the quasi-cubic site of Si. Its own record has further notes. r²SCAN's rests on an extended curve.", "DD-r²SCAN": 0.71, "HISS": 0.74, "r²SCAN": 0.63}, {"member": "C_Si–V_Si", "note": "It lies on the quasi-cubic site of Si and the quasi-cubic site of Si.", "HSE06": 0.34, "DD-r²SCAN": 0.34, "HISS": 0.37}]}, {"quantity": "the classical barrier to capturing an electron, in eV, where the level is in the gap and the curves give one under 2.5", "methods_and_checks": ["DFT, in supercells of 120 to 224 sites, with the screened hybrid HSE06, r²SCAN with 1/ε∞ of exact exchange (DD-r²SCAN), the middle-range hybrid HISS and plain r²SCAN. Each has its own band edges and its own curves, along the line between the two charges' minima. A small v is a vacancy. These missed their lab check: half of 16 in HSE06 were 0.12 to 2.3 eV where the measured activation energy is under 0.09, so a high one doesn't show that the real capture is slow."], "members": [{"member": "C_Si–v_Si", "note": "It lies on the hexagonal site of Si and the hexagonal site of Si. Its own record has further notes. HSE06's, DD-r²SCAN's, HISS's and r²SCAN's rest on an extended curve."}, {"member": "C_Si–H_i", "note": "It lies on the hexagonal site of Si. Its own record has further notes."}, {"member": "B_Si–C_Si", "note": "It lies on the quasi-cubic site of Si and the quasi-cubic site of Si. Its own record has further notes. HSE06's, DD-r²SCAN's and HISS's rest on an extended curve.", "HSE06": 0.08}, {"member": "C_Si–C_Si", "note": "It lies on the quasi-cubic site of Si and the quasi-cubic site of Si. Its own record has further notes. HSE06's is not found, as too few points count."}, {"member": "C_Si–C_i", "note": "It lies on the quasi-cubic site of Si. Its own record has further notes."}, {"member": "C_Si–N_C", "note": "It lies on the hexagonal site of C and the quasi-cubic site of Si."}, {"member": "C_Si–O_C", "note": "It lies on the hexagonal site of C and the quasi-cubic site of Si.", "r²SCAN": 0.04}, {"member": "C_Si–O_i", "note": "It lies on the quasi-cubic site of Si. Its own record has further notes. HSE06's is not found, as the level stops moving."}, {"member": "C_Si–F_C", "note": "Its own record has further notes. HSE06's is not found, as the level stops moving."}, {"member": "C_Si–F_i", "note": "It lies on the hexagonal site of Si. 0 is never the stable charge. DD-r²SCAN's and HISS's rest on an extended curve."}, {"member": "C_Si–Mg_Si", "note": "It lies on the hexagonal site of Si and the quasi-cubic site of Si. Its own record has further notes. HSE06's is over 2.5."}, {"member": "C_Si–Si_C", "note": "It lies on the hexagonal site of C and the quasi-cubic site of Si. Its own record has further notes. HSE06's is over 2.5."}, {"member": "C_Si–P_Si", "note": "It lies on the quasi-cubic site of Si and the quasi-cubic site of Si. 0 is never the stable charge. HSE06's, DD-r²SCAN's, HISS's and r²SCAN's rest on an extended curve."}, {"member": "C_Si–S_C", "note": "It lies on the hexagonal site of C and the quasi-cubic site of Si.", "HSE06": 0.08, "HISS": 0.07, "r²SCAN": 0.03}, {"member": "C_Si–Cl_C", "note": "It lies on the hexagonal site of C and the quasi-cubic site of Si. Its own record has further notes. HSE06's, DD-r²SCAN's and r²SCAN's rest on an extended curve.", "HSE06": 0.0, "DD-r²SCAN": 0.01, "HISS": 0.0, "r²SCAN": 0.01}, {"member": "C_Si–V_Si", "note": "It lies on the quasi-cubic site of Si and the quasi-cubic site of Si. HSE06's is over 2.5."}]}, {"quantity": "the classical barrier to capturing a hole, in eV, where the level is in the gap and the curves give one under 2.5", "methods_and_checks": ["DFT, in supercells of 120 to 224 sites, with the screened hybrid HSE06, r²SCAN with 1/ε∞ of exact exchange (DD-r²SCAN), the middle-range hybrid HISS and plain r²SCAN. Each has its own band edges and its own curves, along the line between the two charges' minima. A small v is a vacancy. These missed their lab check: half of 16 in HSE06 were 0.12 to 2.3 eV where the measured activation energy is under 0.09, so a high one doesn't show that the real capture is slow."], "members": [{"member": "C_Si–v_Si", "note": "It lies on the hexagonal site of Si and the hexagonal site of Si. Its own record has further notes.", "HSE06": 0.0, "DD-r²SCAN": 0.0, "HISS": 0.0, "r²SCAN": 0.07}, {"member": "C_Si–H_i", "note": "It lies on the hexagonal site of Si. Its own record has further notes."}, {"member": "B_Si–C_Si", "note": "It lies on the quasi-cubic site of Si and the quasi-cubic site of Si. Its own record has further notes.", "HSE06": 0.02, "DD-r²SCAN": 0.01, "HISS": 0.01}, {"member": "C_Si–C_Si", "note": "It lies on the quasi-cubic site of Si and the quasi-cubic site of Si. Its own record has further notes. HSE06's, DD-r²SCAN's and HISS's rest on an extended curve."}, {"member": "C_Si–C_i", "note": "It lies on the quasi-cubic site of Si. Its own record has further notes. HSE06's, DD-r²SCAN's, HISS's and r²SCAN's rest on an extended curve. In HSE06 C_Si–C_i(+1) changes its electronic state on the way to the valence band, probably as its remaining electron hops to the carrier's atom."}, {"member": "C_Si–N_C", "note": "It lies on the hexagonal site of C and the quasi-cubic site of Si."}, {"member": "C_Si–O_C", "note": "It lies on the hexagonal site of C and the quasi-cubic site of Si. HSE06's and DD-r²SCAN's rest on an extended curve."}, {"member": "C_Si–O_i", "note": "It lies on the quasi-cubic site of Si. Its own record has further notes. HSE06's, DD-r²SCAN's, HISS's and r²SCAN's rest on an extended curve.", "HSE06": 0.05, "DD-r²SCAN": 0.02, "HISS": 0.02}, {"member": "C_Si–F_C", "note": "Its own record has further notes. HSE06's is 0.6 to 1.2, by where the extension begins. DD-r²SCAN's and HISS's rest on an extended curve. In HSE06 the range of the hole's barrier includes an extension from a point at which two orbitals seem to mix, which tends to be too high."}, {"member": "C_Si–F_i", "note": "It lies on the hexagonal site of Si. 0 is never the stable charge."}, {"member": "C_Si–Mg_Si", "note": "It lies on the hexagonal site of Si and the quasi-cubic site of Si. Its own record has further notes.", "HSE06": 0.0, "DD-r²SCAN": 0.02, "HISS": 0.01, "r²SCAN": 0.04}, {"member": "C_Si–Si_C", "note": "It lies on the hexagonal site of C and the quasi-cubic site of Si. Its own record has further notes. HSE06's, DD-r²SCAN's and HISS's rest on an extended curve.", "HSE06": 0.0, "DD-r²SCAN": 0.03, "HISS": 0.02, "r²SCAN": 0.01}, {"member": "C_Si–P_Si", "note": "It lies on the quasi-cubic site of Si and the quasi-cubic site of Si. 0 is never the stable charge. HSE06's rests on an extended curve."}, {"member": "C_Si–S_C", "note": "It lies on the hexagonal site of C and the quasi-cubic site of Si. DD-r²SCAN's and r²SCAN's rest on an extended curve."}, {"member": "C_Si–Cl_C", "note": "It lies on the hexagonal site of C and the quasi-cubic site of Si. Its own record has further notes. HSE06's is 1.6 to over 2.5, by where the extension begins. In HSE06 the range of the hole's barrier includes an extension from a point at which two orbitals seem to mix, which tends to be too high."}, {"member": "C_Si–V_Si", "note": "It lies on the quasi-cubic site of Si and the quasi-cubic site of Si."}]}]}